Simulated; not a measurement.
{"step": "HCOOH* → COOH* + H*", "covered_by": "Cl*, 6 in the cell, or 5.9 a nm²", "face": "Ru(0001)", "about": "Part of a network of reactions for the thermal atomic layer deposition of Ru on itself. The slab was cut from the crystal at rev-vdW-DF2's lattice (a = 2.711, c = 4.276 Å), and is 6.4 Å thick, with its lowest 50% of atoms held. In rev-vdW-DF2's tests of this slab with Cl, CO and an adatom, a finer k-mesh than the energies' moved an energy of adsorption by up to 0.01 eV (0.5%), a wider cell (where the site was the same) by 0.01 eV (0.6%), and more held layers by 0.07 eV (3.3%), where the percentages are of those energies' mean size.", "method": "Plane-wave PAW DFT in our DFT code. rev-vdW-DF2 made the structures and vibrations, from starts that learned potentials proposed, and r²SCAN+rVV10, optB88-vdW and RPBE are single points on those structures. optB88-vdW is close kin to rev-vdW-DF2, so their agreement shows little. RPBE has no dispersion, so it binds large fragments too weakly, to the slab and to each other. A star marks what is adsorbed. Energies are electronic, with no zero-point energy unless they say so. PET-MAD ran with D3 dispersion. The slab is Ru64, with its lowest 32 atoms held, in a cell of 1.02 nm² by 25 Å, with a dipole correction. Its k-mesh is 2×2 shifted for structures and 3×3 shifted for energies, which are extrapolated from a Gaussian smearing of 0.2 eV. Each energy had a search for lower electronic states. rev-vdW-DF2's also tested for a magnet, and the other methods have spin only where it found one. In a bond or a structure the slab's atoms are marked (s) and the layer's (l), and z is from the slab's highest atom under the layer alone. Atoms count as bonded within 1.22 times the sum of their covalent radii plus 0.1 Å, and hollows of different stacking aren't told apart. Wavenumbers are with the slab held still, so by the reduced mass the stretch of a bond to one of its atoms is too low, by up to about half where that atom is much the lighter. The layer is held still too, so the stretch of a heavy atom's bond to one of its light atoms can be several times too low. The layer's copies are spectators, and whatever the equation names is added to them. Every structure has that same count, which stay whole on the slab but are arranged anew, and its energy is taken against the layer alone, as its own search arranged it, which needn't be the lowest way. What is added can squeeze the spectators into the rest of a small cell, which can cost more than on a wide face at this coverage. Only a metal atom that is added, bare or in a complex, may bond to spectators, and not if one of its ligands is their like. Any other bond to one counts as another species, and so as another step. Whether such a layer would form, or last at a process's temperature, isn't tested here. Each reactant and product is at its lowest found, in a cell of its own with the whole layer.", "the_layer_alone_in_rev-vdW-DF2": {"copies_by_their_bonds": {"Cl to 3 Ru": 4, "Cl to 2 Ru": 2}}, "search": "The learned potential PET-MAD began 18 scans and 40 guesses with the bonds half made, tried tops in 112 further arrangements of the spectators, and refined the lowest. DFT tried 3 of its lowest paths, and a lower one may exist. Moves between sites, of the spectators too, are taken to be faster than the step.", "known_errors": ["Against 15 barriers of small molecules on Ru, Rh, Ir and NiAl, derived from measurements (three are those of functionals that match molecular beams, one of them RPBE), the mean absolute error was 0.41 eV (46% of the mean size) in rev-vdW-DF2, 0.50 (55%) in r²SCAN+rVV10, 0.35 (39%) in optB88-vdW and 0.16 (18%) in RPBE. On average rev-vdW-DF2 put the 7 from the gas 0.56 eV (77%) too low, the 5 splittings on the surface 0.29 eV (31%) too low and the 3 recombinations 0.28 eV (22%) too high. In rev-vdW-DF2, 29 differences between them of over 0.2 eV (0.87 on average) were 58% off, and 86% had the right sign. So rev-vdW-DF2 missed our pass mark (0.2 eV and 25%, with differences under 50% off and 85% right in sign). RPBE met it. Trends between faces are barely tested. No measured case had a halogen, a precursor or a large ligand, or was on Mo or a silicide.", "That check is of clean faces. Among spectators only two values were checked, water's binding among O on Ru and CO's barrier to burning among O on Rh (with 0.44 of a layer, against the measured 0.5), and the mean absolute error was 0.18 eV (20% of the mean size) in rev-vdW-DF2, 0.33 (37%) in r²SCAN+rVV10, 0.18 (21%) in optB88-vdW and 0.27 (30%) in RPBE. These are too few for a pass.", "A lower arrangement may exist. A fragment that is no step's reactant has seldom had such a start.", "Of 161 random states and tops on covered faces, a search twice as long from another seed found one lower by over 0.1 eV for 29 (18%), by 1.12 eV at most, and only a higher one for 25. It found one for 1 of the 2 that had none.", "In 14 random cases with no spin in the narrower cells, VASP's r²SCAN+rVV10 gave the saddles' heights over their two ends within 0.008 eV of this program's on average (1.0% of their mean size), and 0.04 eV at worst."], "outcome": "The top is a saddle that was converged on DFT's forces, with a negative curvature along its mode. DFT relaxations from its two sides gave the structures before and after it. Those could stop at 0.05 eV/Å, so either may be a shelf and no true minimum.", "top_above_the_reactants_eV": {"covered": {"rev-vdW-DF2": 0.75, "r²SCAN+rVV10": 0.76, "optB88-vdW": 0.79, "RPBE": 0.85, "range": "0.10 eV, 13% of their mean size (0.04 eV without RPBE)"}, "clean": {"rev-vdW-DF2": 0.22, "r²SCAN+rVV10": 0.06, "optB88-vdW": 0.34, "RPBE": 0.55}}, "top_above_the_free_molecule_eV": {"covered": {"rev-vdW-DF2": -0.09, "r²SCAN+rVV10": -0.27, "optB88-vdW": -0.15, "RPBE": 0.8, "range": "1.07 eV, 327% of their mean size (0.18 eV without RPBE)", "signs": "differ, but only by RPBE's"}, "clean": {"rev-vdW-DF2": -0.62, "r²SCAN+rVV10": -0.96, "optB88-vdW": -0.52, "RPBE": 0.36}}, "top_above_the_products_eV": {"covered": {"rev-vdW-DF2": 0.99, "r²SCAN+rVV10": 1.04, "optB88-vdW": 0.94, "RPBE": 0.89, "range": "0.15 eV, 16% of their mean size (0.10 eV without RPBE)"}, "clean": {"rev-vdW-DF2": 0.96, "r²SCAN+rVV10": 0.91, "optB88-vdW": 0.98, "RPBE": 1.09}}, "reaction_energy_eV": {"covered": {"rev-vdW-DF2": -0.24, "r²SCAN+rVV10": -0.28, "optB88-vdW": -0.15, "RPBE": -0.04, "range": "0.24 eV, 135% of their mean size (0.13 eV without RPBE)", "signs": "agree"}, "clean": {"rev-vdW-DF2": -0.73, "r²SCAN+rVV10": -0.86, "optB88-vdW": -0.64, "RPBE": -0.55}}, "rise_of_the_top_from_the_clean_face_eV": {"rev-vdW-DF2": 0.52, "r²SCAN+rVV10": 0.69, "optB88-vdW": 0.37, "RPBE": 0.44, "range": "0.32 eV, 63% of their mean size (0.32 eV without RPBE)", "signs": "agree"}, "rates": {"about": "By transition-state theory, at kT/h over the highest in free energy of the top and the two sides, with no tunnelling, diffusion or count of equivalent paths. Where two fragments meet, a constant is per site, and is to be multiplied by both coverages. The adsorbate's atoms vibrate harmonically on a rigid slab, with imaginary modes and those under 50 cm⁻¹ raised to that, which understates the entropy of what is loosely bound. They leave out the layer's own vibrations and the entropy of its arrangements.", "°C": [200, 300, 400], "forward": {"rev-vdW-DF2_zero_point_change_to_the_top_eV": -0.06, "rev-vdW-DF2_prefactor_over_the_top_at_300_°C_per_s": "1.7e+12", "log10_rate_constant_per_s": {"rev-vdW-DF2": [4.9, 6.2, 7.1], "r²SCAN+rVV10": [4.8, 6.1, 7.0], "optB88-vdW": [4.5, 5.8, 6.8], "RPBE": [3.9, 5.3, 6.4], "range": [1.0, 0.9, 0.7], "range_without_RPBE": [0.4, 0.4, 0.3]}}, "backward": {"rev-vdW-DF2_zero_point_change_to_the_top_eV": 0.06, "rev-vdW-DF2_prefactor_over_the_top_at_300_°C_per_s": "4.7e+12", "log10_rate_constant_per_s": {"rev-vdW-DF2": [1.6, 3.5, 4.9], "r²SCAN+rVV10": [1.0, 3.0, 4.5], "optB88-vdW": [2.1, 3.9, 5.2], "RPBE": [2.6, 4.4, 5.6], "range": [1.6, 1.4, 1.1], "range_without_RPBE": [1.1, 0.9, 0.7]}}, "from_the_gas": {"about": "Of an ideal gas that is trapped at every collision, and then either leaves or takes this step, on 15 sites a nm². It assumes a free way to where the path begins, which may be a ready hole in the layer, so the real chance may be orders of magnitude lower.", "collisions_per_site_and_s_at_10_Pa": [12000.0, 11000.0, 10000.0], "log10_chance_per_collision_if_the_way_in_is_free": {"rev-vdW-DF2": [-3.6, -3.7, -3.8], "r²SCAN+rVV10": [-1.7, -2.1, -2.4], "optB88-vdW": [-3.0, -3.2, -3.4], "RPBE": [-13.1, -11.5, -10.4], "range": [11.4, 9.4, 8.0], "range_without_RPBE": [1.9, 1.6, 1.4]}}}, "in_rev-vdW-DF2": {"apart": {"HCOOH*": "O to 1 Ru", "H*": "H to 3 Ru", "COOH*": "O to 1 Ru; C to 1 Ru"}, "along_the_path": {"before": {"eV_against_the_top_on_the_structures_mesh": -0.5, "parting_C2–H3_Å": 1.1, "bonded": "O to 1 Ru"}, "top": {"eV_against_the_top_on_the_structures_mesh": 0.0, "parting_C2–H3_Å": 1.19, "bonded": "O to 1 Ru; C to 1 Ru; H to 1 Ru"}, "after": {"eV_against_the_top_on_the_structures_mesh": -0.7, "parting_C2–H3_Å": 2.24, "bonded": "O to 1 Ru; C to 1 Ru; H to 3 Ru"}}, "at_the_top": {"bonds_to_the_slab_Å": {"O1–Ru(s)": [2.2], "C2–Ru(s)": [2.41], "H3–Ru(s)": [1.88]}, "own_bonds_Å": {"O1–C2": 1.25, "C2–H3": 1.19, "C2–O4": 1.31, "O4–H5": 1.0}, "bader_charge_e": -0.08, "bader_charges_e": {"O1": -1.08, "C2": 1.43, "H3": 0.05, "O4": -1.07, "H5": 0.6}, "work_function_eV": {"the_layer_alone": 5.26, "with_it": 5.32}, "wavenumbers_cm-1": "93i 88 131 169 233 322 636 699 963 1124 1278 1321 1571 1929 3232", "to_the_nearest_spectators_Å": ["H5–Cl(l) 2.28", "H3–Cl(l) 3.10", "H5–Cl(l) 3.29"], "structure_Å": "O1 0.00 0.00 2.14; C2 -1.21 0.27 2.23; H3 -1.69 1.13 1.56; O4 -1.92 0.01 3.31; H5 -2.79 0.49 3.21; Ru(s) 0.57 0.16 0.02; Ru(s) -2.11 0.19 -0.01; Cl(l) -3.89 2.29 2.36; Cl(l) -0.51 3.97 1.96; Cl(l) -5.40 -1.14 2.05"}}, "doubts": ["The barrier to getting through the layer from the gas has no estimate here, and may be what limits this step."], "run_times": ["a search for a fragment's layers with the learned potential PET-MAD (77 atoms): 969 s on 16 vCPUs (AMD EPYC).", "anneals by molecular dynamics, and relaxations with a learned potential, and not DFT (70 atoms): 92 s on one shared H100.", "relaxations with a learned potential, and not DFT (70 atoms): 1 s on one shared H100.", "rev-vdW-DF2 relaxation of a slab in our DFT code, 4 runs (70 atoms): 33 to 39 s each on 16 vCPUs (AMD EPYC).", "rev-vdW-DF2 single point on a slab in our DFT code, with a search for lower electronic states, 4 runs (70 to 75 atoms): 27 to 311 s each on 16 vCPUs (AMD EPYC, Intel Xeon).", "a search for a fragment's poses with the learned potential PET-MAD (69 atoms): 489 s on 16 vCPUs (AMD EPYC).", "a search for a step's saddles with the learned potential PET-MAD, 2 runs (69 to 75 atoms): 1,290 to 1,601 s each on 16 vCPUs (AMD EPYC).", "a search for a fragment's poses among spectators with the learned potential PET-MAD (75 atoms): 377 s on 16 vCPUs (AMD EPYC).", "rev-vdW-DF2 search for a saddle and its ends in our DFT code, with the learned potential PET-MAD choosing the steps (75 atoms): 871 s on 16 vCPUs (AMD EPYC).", "r²SCAN+rVV10 single point on a slab in our DFT code, with a search for lower electronic states, 2 runs (70 to 75 atoms): 141 to 234 s each on 16 vCPUs (AMD EPYC, Intel Xeon).", "optB88-vdW single point on a slab in our DFT code, with a search for lower electronic states, 2 runs (70 to 75 atoms): 41 to 89 s each on 16 vCPUs (AMD EPYC).", "RPBE single point on a slab in our DFT code, with a search for lower electronic states, 2 runs (70 to 75 atoms): 38 to 74 s each on 16 vCPUs (AMD EPYC, Intel Xeon).", "rev-vdW-DF2 force constants of an adsorbate by finite differences in our DFT code (75 atoms): 660 s on 16 vCPUs (Intel Xeon)."]}